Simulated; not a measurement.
{"material": "amorphous Nd₀.₈B₀.₂O₁.₂₉N₀.₁₄ on Ge", "family": "amorphous insulators on silicon, germanium and other cubic channels", "design": {"channel": "Ge", "host": "Nd", "guest": "B", "share": 0.2, "nitrogen": 0.1}, "what": "one periodic stack of amorphous Nd₀.₈B₀.₂O₁.₂₉N₀.₁₄ and Ge(001), with two interfaces", "formula": "Nd40B10Ge88N8O79", "method": "A stack is periodic, with two abrupt interfaces on Ge(001), and has no native oxide, interlayer, hydrogen or fixed charge. The insulator has just enough extra anions to take the electrons of the faces' cut bonds. The insulator was melted and quenched between the faces by the learned potential PET-MAD, with every mass set to 25 u, under restraints that keep the channel whole, its back bonds free of anions, the anions apart and the film unpolarised. Then r²SCAN relaxed it for up to about eight steps at one k-point, with the channel's inner planes held, and lined up the two sides by the potentials at their atoms. The insulator's edges are medians over 6 cells of the glass alone, which PET-MAD quenched and r²SCAN relaxed. They are from PBE0 with 1/ε∞ of exact exchange, in one snapshot of PET-MAD's zero-point and 300 K vibrations. The channel's edges are HSE06's at r²SCAN's lattice, with the valence edge raised as spin–orbit coupling raises r²SCAN's. The code is our DFT code, but for the channel's lattice and spin–orbit shift and the glass's ε∞, which are VASP's.", "check_against_measurements": {"summary": "This method failed its check, against internal photoemission from one group on 12 channels and photoemission from seven groups on silicon. Between channels, a change in the insulator's conduction edge over the channel's valence edge was 0.68 eV off (root mean square), where 0.5 was allowed and predicting no change gives 0.70. A change of insulator was 0.69 eV off for electrons, against 0.64, and 0.87 for holes, against 0.92. Without silica, both were about twice as far off as predicting no change. Against internal photoemission, the conduction edges of insulators other than silica lay 0.5 eV too low on silicon, on average, and 0.5 eV too high on germanium. Barriers for holes were 0.7 eV too high on average, and Al₂O₃'s and HfO₂'s on silicon 0.9 to 2.3 eV too high. Nine of the alloy channels weren't compared, SiGe among them. The channel's gap, which the barrier for electrons subtracts, is unchecked, as are the density, the permittivity and the bonds.", "properties": {}}, "known_limit": "Where our DFT code holds a lanthanide's 4f shell in the core, it uses pslibrary's PAW files with an added f projector. That projector was set by agreement with VASP, so a repeat in VASP isn't wholly independent.", "caveats": ["The potential feels no long-range field, and it sets where the ions near the interface end up, and so the interface's dipole. Melting eight pairs again in r²SCAN moved their mean barriers by up to 0.7 eV, and the standard errors leave that out.", "A stack has a gap if r²SCAN gives it over 0.3 eV at its one k-point. The others are averaged in, and the mean is unsound if they are the majority.", "The learned potential treated Nd as La. DFT has Nd with its 4f shell in the core, so the edges leave out any 4f levels.", "By our own rule, a cell is partly crystallised if its cations' strongest Bragg peak is over half a perfect crystal's. Glassy ones have 0.15 to 0.4 of it, and some lie between.", "The hybrid's gaps of these glasses can miss those of real films by about 2 eV either way. Silica's is 9.9 eV against a measured 8.9 (Afanas'ev and Stesmans, 2000)."], "this_stack": {"electron_barrier_ev": null, "hole_barrier_ev": null, "r2scan_gap_at_one_k_point_ev": 0.237}, "mean_of_all_stacks": {"electron_barrier_ev": null, "hole_barrier_ev": null, "percent_with_a_gap": 40.0}, "partly_crystallised": false, "strongest_bragg_peak_of_the_cations": 0.196, "mean_atom_of_the_channel_faces": {"bonds_to_insulator_anions": 1.938, "bonds_to_insulator_cations": 0.0, "bonds_along_the_face": 0.0, "share_with_under_four_bonds": 0.062}, "largest_force_left_ev_angstrom": 0.348, "quench_ps": 14.1, "structure_from_learned_potential": {"lattice_angstrom": [[11.361, 0.0, 0.0], [0.0, 11.361, 0.0], [0.0, 0.0, 33.696]], "sites_fractional": [["Ge", 0.9868, 0.9837, 0.423], ["Ge", 0.27, 0.2634, 0.4151], ["Ge", 0.0182, 0.5073, 0.4322], ["Ge", 0.2259, 0.7254, 0.4192], ["Ge", 0.5348, 0.0273, 0.419], ["Ge", 0.7458, 0.2439, 0.4359], ["Ge", 0.4922, 0.4839, 0.4191], ["Ge", 0.7821, 0.7704, 0.4211], ["Ge", 0.12, 0.3802, 0.3807], ["Ge", 0.3846, 0.1226, 0.3765], ["Ge", 0.1205, 0.8732, 0.379], ["Ge", 0.3772, 0.624, 0.3788], ["Ge", 0.6405, 0.3661, 0.3822], ["Ge", 0.8683, 0.1311, 0.3841], ["Ge", 0.6385, 0.8789, 0.3788], ["Ge", 0.8866, 0.6187, 0.3828], ["Ge", 0.9978, 0.2484, 0.3396], ["Ge", 0.2506, 0.9977, 0.3379], ["Ge", 0.9995, 0.7467, 0.3374], ["Ge", 0.2488, 0.5003, 0.3374], ["Ge", 0.5061, 0.2551, 0.337], ["Ge", 0.757, 0.0055, 0.3371], ["Ge", 0.5032, 0.7541, 0.3386], ["Ge", 0.7529, 0.5013, 0.3396], ["Ge", 0.125, 0.125, 0.295], ["Ge", 0.375, 0.375, 0.295], ["Ge", 0.125, 0.625, 0.295], ["Ge", 0.375, 0.875, 0.295], ["Ge", 0.625, 0.125, 0.295], ["Ge", 0.875, 0.375, 0.295], ["Ge", 0.625, 0.625, 0.295], ["Ge", 0.875, 0.875, 0.295], ["Ge", 0.0, 0.0, 0.2529], ["Ge", 0.25, 0.25, 0.2529], ["Ge", 0.0, 0.5, 0.2529], ["Ge", 0.25, 0.75, 0.2529], ["Ge", 0.5, 0.0, 0.2529], ["Ge", 0.75, 0.25, 0.2529], ["Ge", 0.5, 0.5, 0.2529], ["Ge", 0.75, 0.75, 0.2529], ["Ge", 0.125, 0.375, 0.2107], ["Ge", 0.375, 0.125, 0.2107], ["Ge", 0.125, 0.875, 0.2107], ["Ge", 0.375, 0.625, 0.2107], ["Ge", 0.625, 0.375, 0.2107], ["Ge", 0.875, 0.125, 0.2107], ["Ge", 0.625, 0.875, 0.2107], ["Ge", 0.875, 0.625, 0.2107], ["Ge", 0.0, 0.25, 0.1686], ["Ge", 0.25, 0.0, 0.1686], ["Ge", 0.0, 0.75, 0.1686], ["Ge", 0.25, 0.5, 0.1686], ["Ge", 0.5, 0.25, 0.1686], ["Ge", 0.75, 0.0, 0.1686], ["Ge", 0.5, 0.75, 0.1686], ["Ge", 0.75, 0.5, 0.1686], ["Ge", 0.125, 0.125, 0.1264], ["Ge", 0.375, 0.375, 0.1264], ["Ge", 0.125, 0.625, 0.1264], ["Ge", 0.375, 0.875, 0.1264], ["Ge", 0.625, 0.125, 0.1264], ["Ge", 0.875, 0.375, 0.1264], ["Ge", 0.625, 0.625, 0.1264], ["Ge", 0.875, 0.875, 0.1264], ["Ge", 0.0033, 0.9976, 0.0819], ["Ge", 0.2499, 0.2502, 0.0824], ["Ge", 0.0017, 0.4978, 0.0843], ["Ge", 0.2527, 0.7453, 0.0823], ["Ge", 0.5055, 0.9958, 0.0853], ["Ge", 0.7552, 0.2505, 0.0845], ["Ge", 0.503, 0.4983, 0.082], ["Ge", 0.7546, 0.7464, 0.0816], ["Ge", 0.1173, 0.3718, 0.0399], ["Ge", 0.3849, 0.1213, 0.0441], ["Ge", 0.1318, 0.8721, 0.0389], ["Ge", 0.3679, 0.6132, 0.037], ["Ge", 0.6514, 0.3889, 0.0414], ["Ge", 0.8825, 0.1322, 0.0409], ["Ge", 0.6317, 0.8803, 0.0402], ["Ge", 0.8824, 0.6168, 0.0394], ["Ge", 0.9799, 0.27, 0.9937], ["Ge", 0.2836, 0.9808, 0.9998], ["Ge", 0.0238, 0.7253, 0.9976], ["Ge", 0.2126, 0.5037, 0.9916], ["Ge", 0.535, 0.2388, 0.0094], ["Ge", 0.7395, 0.0337, 0.9984], ["Ge", 0.4816, 0.7697, 0.0023], ["Ge", 0.7972, 0.4806, 0.9885], ["N", 0.681, 0.4665, 0.5738], ["Nd", 0.862, 0.3971, 0.6224], ["O", 0.014, 0.5151, 0.8703], ["O", 0.3087, 0.6621, 0.52], ["O", 0.1235, 0.1352, 0.8749], ["N", 0.5798, 0.2887, 0.5358], ["N", 0.2732, 0.197, 0.7709], ["B", 0.9218, 0.4136, 0.7786], ["O", 0.7656, 0.0935, 0.5681], ["Nd", 0.7601, 0.8808, 0.8424], ["O", 0.8177, 0.3607, 0.7662], ["O", 0.7371, 0.0981, 0.8416], ["O", 0.382, 0.3698, 0.4304], ["O", 0.7117, 0.7127, 0.4629], ["O", 0.058, 0.2011, 0.9542], ["Nd", 0.4428, 0.7852, 0.7851], ["O", 0.3706, 0.8953, 0.838], ["O", 0.625, 0.1371, 0.4417], ["O", 0.656, 0.4532, 0.8261], ["O", 0.1275, 0.0485, 0.7846], ["Nd", 0.7957, 0.0273, 0.6341], ["N", 0.477, 0.1091, 0.8922], ["O", 0.3557, 0.5778, 0.806], ["B", 0.6212, 0.5109, 0.6099], ["O", 0.9395, 0.6959, 0.5462], ["O", 0.4476, 0.7875, 0.6573], ["Nd", 0.9081, 0.22, 0.7171], ["O", 0.5372, 0.7235, 0.9555], ["O", 0.5734, 0.4393, 0.737], ["O", 0.1589, 0.8129, 0.5192], ["O", 0.1379, 0.0805, 0.5419], ["O", 0.1345, 0.6198, 0.4438], ["O", 0.4431, 0.2037, 0.7267], ["O", 0.1825, 0.8302, 0.9092], ["O", 0.1628, 0.5088, 0.6608], ["Nd", 0.0679, 0.3395, 0.8988], ["O", 0.6412, 0.761, 0.8003], ["Nd", 0.0556, 0.2473, 0.5073], ["B", 0.4847, 0.5187, 0.7272], ["O", 0.3799, 0.4862, 0.7108], ["Nd", 0.3032, 0.1086, 0.8371], ["O", 0.8937, 0.1147, 0.5142], ["O", 0.4768, 0.9604, 0.4612], ["O", 0.0545, 0.7678, 0.6816], ["Nd", 0.1097, 0.5579, 0.5278], ["B", 0.1369, 0.4418, 0.6275], ["O", 0.7763, 0.2256, 0.6565], ["O", 0.4614, 0.316, 0.9713], ["Nd", 0.41, 0.7631, 0.588], ["O", 0.8983, 0.2641, 0.563], ["Nd", 0.4463, 0.4447, 0.845], ["O", 0.5312, 0.919, 0.743], ["Nd", 0.3224, 0.2275, 0.9328], ["O", 0.0684, 0.4908, 0.5969], ["Nd", 0.5054, 0.754, 0.4849], ["O", 0.6758, 0.9013, 0.6694], ["Nd", 0.4378, 0.9715, 0.6851], ["O", 0.7799, 0.6988, 0.7216], ["Nd", 0.7386, 0.9277, 0.7364], ["O", 0.1187, 0.6203, 0.9728], ["Nd", 0.0267, 0.7245, 0.8849], ["O", 0.236, 0.4231, 0.9477], ["O", 0.9097, 0.0233, 0.6914], ["O", 0.7955, 0.0004, 0.9506], ["O", 0.9534, 0.7891, 0.9557], ["O", 0.548, 0.605, 0.6102], ["O", 0.2966, 0.3106, 0.8709], ["B", 0.2512, 0.7552, 0.5038], ["O", 0.3826, 0.1542, 0.5293], ["Nd", 0.271, 0.6811, 0.6864], ["Nd", 0.9622, 0.0977, 0.8328], ["O", 0.38, 0.8705, 0.9788], ["O", 0.2631, 0.8725, 0.7179], ["O", 0.4966, 0.0527, 0.6039], ["Nd", 0.7431, 0.7747, 0.9419], ["Nd", 0.6408, 0.6958, 0.6694], ["O", 0.7201, 0.1443, 0.7403], ["Nd", 0.2662, 0.3166, 0.6925], ["O", 0.6212, 0.3699, 0.9024], ["O", 0.1739, 0.3261, 0.6266], ["Nd", 0.7138, 0.1908, 0.909], ["N", 0.9832, 0.4569, 0.4805], ["Nd", 0.7652, 0.6228, 0.5259], ["O", 0.8774, 0.2799, 0.8764], ["Nd", 0.5276, 0.5064, 0.9471], ["Nd", 0.7024, 0.5811, 0.7739], ["Nd", 0.1032, 0.9675, 0.6723], ["O", 0.0211, 0.3494, 0.7843], ["O", 0.0677, 0.0236, 0.4647], ["O", 0.4384, 0.5902, 0.8934], ["Nd", 0.0827, 0.8379, 0.7688], ["O", 0.2686, 0.0569, 0.6504], ["Nd", 0.9932, 0.9393, 0.5363], ["B", 0.1741, 0.131, 0.7576], ["O", 0.4624, 0.24, 0.7981], ["B", 0.8481, 0.1626, 0.5489], ["O", 0.2479, 0.0457, 0.9543], ["O", 0.2384, 0.2151, 0.4635], ["O", 0.2881, 0.7914, 0.464], ["B", 0.6335, 0.3717, 0.5552], ["N", 0.8838, 0.3654, 0.9641], ["O", 0.8659, 0.6082, 0.6409], ["O", 0.9754, 0.9253, 0.6072], ["Nd", 0.2768, 0.0118, 0.4949], ["O", 0.4106, 0.8912, 0.533], ["N", 0.9458, 0.9361, 0.8729], ["Nd", 0.1477, 0.5362, 0.8021], ["O", 0.9453, 0.3929, 0.6847], ["O", 0.6313, 0.1419, 0.9805], ["O", 0.1379, 0.637, 0.7441], ["B", 0.3956, 0.2142, 0.7642], ["Nd", 0.3945, 0.3465, 0.5038], ["O", 0.2114, 0.3846, 0.5275], ["O", 0.6111, 0.7352, 0.5394], ["O", 0.9217, 0.5364, 0.7794], ["Nd", 0.6688, 0.2429, 0.797], ["Nd", 0.5911, 0.2938, 0.684], ["O", 0.231, 0.7315, 0.617], ["Nd", 0.0487, 0.9924, 0.9299], ["O", 0.1084, 0.7274, 0.8213], ["N", 0.7321, 0.5644, 0.9487], ["O", 0.8869, 0.8723, 0.4424], ["Nd", 0.7911, 0.4854, 0.8814], ["O", 0.8021, 0.7056, 0.8808], ["O", 0.4188, 0.2822, 0.6493], ["O", 0.6566, 0.4636, 0.646], ["O", 0.1225, 0.1482, 0.7205], ["Nd", 0.3715, 0.7931, 0.9006], ["Nd", 0.9595, 0.5898, 0.7057], ["Nd", 0.5631, 0.0648, 0.5428], ["O", 0.515, 0.6377, 0.7299], ["O", 0.8911, 0.9167, 0.7852], ["Nd", 0.021, 0.7138, 0.6141], ["B", 0.5305, 0.0072, 0.893], ["O", 0.5876, 0.9078, 0.8946], ["Nd", 0.3206, 0.1734, 0.5998], ["O", 0.509, 0.5338, 0.4679]]}, "structure_after_r2scan": {"lattice_angstrom": [[11.361, 0.0, 0.0], [0.0, 11.361, 0.0], [0.0, 0.0, 33.696]], "sites_fractional": [["Ge", 0.9874, 0.9878, 0.4259], ["Ge", 0.2725, 0.2655, 0.4209], ["Ge", 0.0244, 0.5067, 0.4379], ["Ge", 0.2271, 0.7287, 0.4209], ["Ge", 0.5284, 0.0258, 0.4233], ["Ge", 0.7409, 0.2426, 0.4399], ["Ge", 0.4856, 0.4895, 0.4253], ["Ge", 0.7797, 0.7763, 0.4237], ["Ge", 0.1214, 0.3792, 0.3834], ["Ge", 0.383, 0.1258, 0.3791], ["Ge", 0.1211, 0.8768, 0.3799], ["Ge", 0.3764, 0.6243, 0.3797], ["Ge", 0.636, 0.3704, 0.3846], ["Ge", 0.8677, 0.1348, 0.3845], ["Ge", 0.6347, 0.8812, 0.3803], ["Ge", 0.8849, 0.6186, 0.3856], ["Ge", 0.9992, 0.2489, 0.3402], ["Ge", 0.2516, 0.0002, 0.3387], ["Ge", 0.9989, 0.746, 0.3392], ["Ge", 0.2481, 0.4991, 0.3388], ["Ge", 0.5061, 0.2571, 0.339], ["Ge", 0.757, 0.0063, 0.3384], ["Ge", 0.5035, 0.7535, 0.3391], ["Ge", 0.7514, 0.5017, 0.3407], ["Ge", 0.125, 0.125, 0.295], ["Ge", 0.375, 0.375, 0.295], ["Ge", 0.125, 0.625, 0.295], ["Ge", 0.375, 0.875, 0.295], ["Ge", 0.625, 0.125, 0.295], ["Ge", 0.875, 0.375, 0.295], ["Ge", 0.625, 0.625, 0.295], ["Ge", 0.875, 0.875, 0.295], ["Ge", 0.0, 0.0, 0.2529], ["Ge", 0.25, 0.25, 0.2529], ["Ge", 0.0, 0.5, 0.2529], ["Ge", 0.25, 0.75, 0.2529], ["Ge", 0.5, 0.0, 0.2529], ["Ge", 0.75, 0.25, 0.2529], ["Ge", 0.5, 0.5, 0.2529], ["Ge", 0.75, 0.75, 0.2529], ["Ge", 0.125, 0.375, 0.2107], ["Ge", 0.375, 0.125, 0.2107], ["Ge", 0.125, 0.875, 0.2107], ["Ge", 0.375, 0.625, 0.2107], ["Ge", 0.625, 0.375, 0.2107], ["Ge", 0.875, 0.125, 0.2107], ["Ge", 0.625, 0.875, 0.2107], ["Ge", 0.875, 0.625, 0.2107], ["Ge", 0.0, 0.25, 0.1686], ["Ge", 0.25, 0.0, 0.1686], ["Ge", 0.0, 0.75, 0.1686], ["Ge", 0.25, 0.5, 0.1686], ["Ge", 0.5, 0.25, 0.1686], ["Ge", 0.75, 0.0, 0.1686], ["Ge", 0.5, 0.75, 0.1686], ["Ge", 0.75, 0.5, 0.1686], ["Ge", 0.125, 0.125, 0.1264], ["Ge", 0.375, 0.375, 0.1264], ["Ge", 0.125, 0.625, 0.1264], ["Ge", 0.375, 0.875, 0.1264], ["Ge", 0.625, 0.125, 0.1264], ["Ge", 0.875, 0.375, 0.1264], ["Ge", 0.625, 0.625, 0.1264], ["Ge", 0.875, 0.875, 0.1264], ["Ge", 0.0006, 0.9993, 0.0817], ["Ge", 0.2508, 0.2491, 0.0831], ["Ge", 0.9985, 0.4999, 0.0842], ["Ge", 0.2499, 0.7464, 0.0817], ["Ge", 0.5006, 0.0003, 0.0852], ["Ge", 0.7514, 0.2536, 0.0841], ["Ge", 0.5014, 0.5002, 0.0816], ["Ge", 0.7503, 0.7497, 0.0816], ["Ge", 0.1156, 0.3687, 0.0422], ["Ge", 0.3815, 0.1238, 0.0416], ["Ge", 0.1272, 0.8737, 0.0377], ["Ge", 0.3648, 0.613, 0.0362], ["Ge", 0.6514, 0.3957, 0.04], ["Ge", 0.875, 0.1309, 0.0404], ["Ge", 0.6237, 0.8833, 0.0405], ["Ge", 0.8753, 0.6187, 0.0391], ["Ge", 0.9814, 0.267, 0.9953], ["Ge", 0.2796, 0.9783, 0.9974], ["Ge", 0.0141, 0.7292, 0.9967], ["Ge", 0.2027, 0.5012, 0.9927], ["Ge", 0.5286, 0.2506, 0.008], ["Ge", 0.7256, 0.0367, 0.9977], ["Ge", 0.4787, 0.7699, 0.0018], ["Ge", 0.8041, 0.4885, 0.9833], ["N", 0.6651, 0.4677, 0.5655], ["Nd", 0.8207, 0.3853, 0.6208], ["O", 0.9925, 0.5143, 0.8677], ["O", 0.2779, 0.6545, 0.5225], ["O", 0.0917, 0.1352, 0.8733], ["N", 0.5685, 0.2779, 0.5319], ["N", 0.2475, 0.1929, 0.7683], ["B", 0.9049, 0.3996, 0.776], ["O", 0.7475, 0.085, 0.5666], ["Nd", 0.732, 0.8849, 0.8367], ["O", 0.8315, 0.3008, 0.7781], ["O", 0.707, 0.104, 0.8388], ["O", 0.3802, 0.3729, 0.4387], ["O", 0.7047, 0.724, 0.4654], ["O", 0.0519, 0.1934, 0.9555], ["Nd", 0.4096, 0.8205, 0.7728], ["O", 0.3455, 0.906, 0.8338], ["O", 0.6261, 0.1321, 0.4426], ["O", 0.6232, 0.4446, 0.8182], ["O", 0.0971, 0.0516, 0.7848], ["Nd", 0.7505, 0.0206, 0.6328], ["N", 0.4617, 0.112, 0.8937], ["O", 0.3151, 0.5549, 0.8089], ["B", 0.592, 0.4995, 0.601], ["O", 0.9329, 0.7005, 0.549], ["O", 0.4036, 0.7704, 0.6526], ["Nd", 0.8673, 0.209, 0.713], ["O", 0.5488, 0.7199, 0.9585], ["O", 0.5564, 0.4687, 0.7193], ["O", 0.1526, 0.8266, 0.5195], ["O", 0.1252, 0.0795, 0.5477], ["O", 0.131, 0.6268, 0.4434], ["O", 0.4263, 0.2512, 0.7325], ["O", 0.1611, 0.8307, 0.9045], ["O", 0.1112, 0.5001, 0.6695], ["Nd", 0.0467, 0.3364, 0.9], ["O", 0.6151, 0.7858, 0.7896], ["Nd", 0.0439, 0.237, 0.5106], ["B", 0.4533, 0.5359, 0.7195], ["O", 0.3452, 0.4998, 0.7067], ["Nd", 0.2714, 0.1129, 0.8351], ["O", 0.8878, 0.1024, 0.516], ["O", 0.4693, 0.9671, 0.467], ["O", 0.0325, 0.7748, 0.6807], ["Nd", 0.1058, 0.544, 0.5426], ["B", 0.0871, 0.432, 0.6364], ["O", 0.7455, 0.2155, 0.6524], ["O", 0.4556, 0.3286, 0.9697], ["Nd", 0.3701, 0.7338, 0.5874], ["O", 0.8809, 0.2559, 0.5632], ["Nd", 0.4204, 0.4364, 0.8455], ["O", 0.502, 0.9454, 0.7335], ["Nd", 0.3151, 0.2273, 0.9336], ["O", 0.0214, 0.479, 0.6048], ["Nd", 0.5035, 0.767, 0.4901], ["O", 0.6453, 0.875, 0.6653], ["Nd", 0.4258, 0.9588, 0.6704], ["O", 0.7496, 0.6932, 0.7195], ["Nd", 0.7061, 0.9153, 0.7319], ["O", 0.1123, 0.6215, 0.9761], ["Nd", 0.9975, 0.7301, 0.8796], ["O", 0.2151, 0.4139, 0.9502], ["O", 0.8713, 0.0144, 0.6886], ["O", 0.7712, 0.9925, 0.9505], ["O", 0.9413, 0.7878, 0.9545], ["O", 0.5159, 0.5907, 0.6025], ["O", 0.2707, 0.3041, 0.8741], ["B", 0.2337, 0.7526, 0.5044], ["O", 0.3616, 0.1517, 0.5407], ["Nd", 0.23, 0.678, 0.6867], ["Nd", 0.9303, 0.0974, 0.8308], ["O", 0.3745, 0.8656, 0.9774], ["O", 0.2413, 0.8511, 0.7274], ["O", 0.5238, 0.0581, 0.6177], ["Nd", 0.7365, 0.7785, 0.9336], ["Nd", 0.6252, 0.6734, 0.6647], ["O", 0.6796, 0.1528, 0.7325], ["Nd", 0.2389, 0.3212, 0.6988], ["O", 0.6102, 0.372, 0.8985], ["O", 0.1251, 0.3162, 0.6362], ["Nd", 0.6899, 0.1887, 0.9038], ["N", 0.0032, 0.4506, 0.4861], ["Nd", 0.7568, 0.6324, 0.5269], ["O", 0.8577, 0.2815, 0.8777], ["Nd", 0.5319, 0.5106, 0.9422], ["Nd", 0.6531, 0.5938, 0.7701], ["Nd", 0.0629, 0.9688, 0.6677], ["O", 0.0232, 0.3828, 0.773], ["O", 0.0673, 0.0334, 0.4672], ["O", 0.4273, 0.5924, 0.8929], ["Nd", 0.0565, 0.8401, 0.7641], ["O", 0.2401, 0.0266, 0.6412], ["Nd", 0.9834, 0.9318, 0.54], ["B", 0.145, 0.1287, 0.7561], ["O", 0.4263, 0.2412, 0.8038], ["B", 0.8339, 0.1527, 0.549], ["O", 0.2398, 0.0444, 0.9529], ["O", 0.2405, 0.2138, 0.4695], ["O", 0.2867, 0.7887, 0.4672], ["B", 0.6218, 0.3685, 0.5475], ["N", 0.9003, 0.3736, 0.9665], ["O", 0.8144, 0.6084, 0.6406], ["O", 0.9509, 0.9196, 0.6082], ["Nd", 0.2677, 0.0076, 0.5023], ["O", 0.4008, 0.8886, 0.54], ["N", 0.9103, 0.9367, 0.8731], ["Nd", 0.1184, 0.5457, 0.802], ["O", 0.8838, 0.3912, 0.6856], ["O", 0.6265, 0.1529, 0.9799], ["O", 0.0928, 0.6393, 0.7432], ["B", 0.3681, 0.2281, 0.767], ["Nd", 0.3747, 0.3329, 0.5103], ["O", 0.2003, 0.3635, 0.5437], ["O", 0.6168, 0.7535, 0.5425], ["O", 0.8579, 0.5136, 0.7746], ["Nd", 0.6366, 0.2376, 0.7915], ["Nd", 0.5561, 0.2852, 0.6791], ["O", 0.1867, 0.6853, 0.6097], ["Nd", 0.0409, 0.9938, 0.9235], ["O", 0.075, 0.7381, 0.819], ["N", 0.7395, 0.5633, 0.9422], ["O", 0.8856, 0.8776, 0.4444], ["Nd", 0.7749, 0.4807, 0.8707], ["O", 0.7772, 0.7049, 0.872], ["O", 0.3714, 0.2675, 0.6516], ["O", 0.618, 0.4389, 0.6355], ["O", 0.091, 0.1418, 0.719], ["Nd", 0.3492, 0.7917, 0.8905], ["Nd", 0.9245, 0.5755, 0.708], ["Nd", 0.5415, 0.0652, 0.5523], ["O", 0.4719, 0.653, 0.7305], ["O", 0.8556, 0.9297, 0.7826], ["Nd", 0.9781, 0.7068, 0.6175], ["B", 0.5082, 0.0068, 0.8908], ["O", 0.5603, 0.9043, 0.8896], ["Nd", 0.2579, 0.1848, 0.6012], ["O", 0.5019, 0.5546, 0.4716]]}, "definitions": "The barrier for holes is the channel's valence edge less the insulator's, and that for electrons is the insulator's conduction edge less the channel's. By our own rule, the glass's valence edge passes over one filled level for every 20 anions, which in oxides usually puts it 0.2 to 0.7 eV under the highest, and with nitrogen can put it further. Its conduction edge passes over up to as many empty levels that are spread over fewer than ten atoms.", "notes_on_the_results": {"why_null": "Most of this design's stacks have no gap, so charge can cross their interfaces and pin the line-up. The mean barriers are left null, as are those of each stack with no gap."}, "run_times": ["r²SCAN and HSE06 on the channel's crystal in our DFT code (8 atoms): 44 s on 16 vCPUs (Intel Xeon).", "melt, quench and vibrations of the glass with PET-MAD, 6 runs (97 atoms): 2,103 to 2,164 s each on 4 vCPUs (AMD EPYC).", "r²SCAN relaxation of the glass in our DFT code, 6 runs (97 atoms): 288 to 795 s each on 16 vCPUs (AMD EPYC).", "levels of the glass in our DFT code, once with HSE06 and twice with dielectric-dependent PBE0, 6 runs (97 atoms): 206 to 403 s each on 16 vCPUs (AMD EPYC, Intel Xeon).", "melt and quench of the insulator on the channel with PET-MAD, 10 runs (225 atoms): 506 to 1,384 s each on 16 vCPUs (AMD EPYC, Intel Xeon).", "r²SCAN relaxation of the stack in our DFT code, 10 runs (225 atoms): 424 to 738 s each on 16 vCPUs (AMD EPYC)."]}